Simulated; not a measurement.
{"formula": "Sc2Ru5ZnSi2", "space_group": "P4/mbm", "property": "plasma frequency and Fermi velocity", "method": {"name": "r²SCAN", "program": "The DFT code and BoltzTraP2 26.3.1", "known_error": "In our tests on 28 metals, its plasma frequencies missed the measured ones by 13% in the median and were mostly too high, most of all in the magnets Fe and FeSn, at 1.7 and 2.6 times the measured."}, "notes": ["BoltzTraP2 interpolated the bands from 1252 irreducible k-points. The sums over the Fermi surface are at 300 K, without spin–orbit coupling. The plasma frequency is Drude's, unscreened. All electrons are taken to have one mean free path λ, which isn't calculated. Correlations that make electrons heavier are left out.", "These are the figures of the magnetic order that is given, and can change much with that order."], "caution": "The crystal's structure or ground state is in some doubt; see the notes after the results.", "values": {"plasma_frequency_eV": 3.31, "rms_fermi_velocity_1e5_m_per_s": 3.29, "resistivity_times_mean_free_path_1e-16_ohm_m2": 17.3, "lowest_plasma_frequency_eV": 2.54, "highest_plasma_frequency_eV": 4.47, "resistivity_times_mean_free_path_along_best_axis_1e-16_ohm_m2": 10.2, "resistivity_times_mean_free_path_along_worst_axis_1e-16_ohm_m2": 26.6, "spin_polarisation_of_current_percent": 9}, "structure": {"cell": {"a": 9.578, "c": 3.219}, "sites": [["Sc", "4g", 0.1702, 0.6702, 0], ["Ru", "2c", 0, 0.5, 0.5], ["Ru", "8j", 0.0681, 0.2029, 0.5], ["Zn", "2a", 0, 0, 0], ["Si", "4g", 0.3689, 0.8689, 0]], "relaxed_in": "r²SCAN", "starting_structure": "a calculated one from the Alexandria database"}, "ground_state": {"method": "r²SCAN", "program": "dft", "energy_above_hull_meV_per_atom": 28, "magnetic_order": "ferromagnetic", "kind_of_order_is_decided_in_this_method": false}, "notes_on_the_results": {"notes": ["The plasma frequency is 2.54 eV in the ab plane and 4.47 along c, with a root mean square of 3.31.", "The resistivity times λ is 26.6 × 10⁻¹⁶ Ω m² in the ab plane and 10.2 along c, with a harmonic mean of 17.3.", "The mean plasma frequency is 2.44 eV for the majority spin and 2.24 eV for the minority spin, which add in squares. In these sums the two spins have 0.18 and 0.39 states per eV and atom, with root-mean-square velocities of 4.30 and 2.69 × 10⁵ m/s. With one relaxation time, the current's spin polarisation is 9%, in favour of the majority spin.", "The remaining notes are on the crystal's structure and ground state.", "The magnetic order is undecided, since the lowest states are too close to rank with confidence. DFT often gives a metal weak moments that the real one lacks, so this one's may not be real.", "The ground state leaves out spin–orbit coupling, which is strong on Ru, and can change or remove the moments, and with them the order and any gap."]}, "run_times": {"this_property": ["r²SCAN single point with band energies, 13 runs (20 atoms, 288 k-points, spin-polarised): from 33 s (bands at 90 k-points) to 2.8 min (bands at 320 k-points) on 16 vCPUs, summing to 22 min.", "BoltzTraP2, band interpolation and Boltzmann transport, 5 runs (20 atoms): from 4 s (26 bands, 40 irreducible k-points) to 20 s (27 bands, 1,252 irreducible k-points) on 4 vCPUs (AMD EPYC), summing to 40 s.", "Together these used 5.8 vCPU-hours."]}}